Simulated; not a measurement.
{"formula": "MgFeVO4", "space_group": "P4_1", "property": "relaxed structure and formation energy", "method": {"name": "r²SCAN+U (U = 2.5 eV on Fe and 1 eV on V)", "program": "dft", "known_error": "On oxides and halides with a U in our tests, it missed measured formation enthalpies by 0.03 eV per atom and volumes by 1% on average. Its competing phases and elements may have used any of our builds. Put on one zero, their energies agreed within 0.13 meV per atom in nine of ten, but about one magnetic run in fifty ended in another state."}, "notes": ["A learned potential took the relaxation's first steps, and DFT finished it. No distortion of lower symmetry was looked for, except any that an order of spins or orbitals brings, so the crystal may be unstable against one.", "The hull is built from a list of measured and predicted phases of these elements, in the same method. Most of those were relaxed by a learned potential and then loosely by DFT, which in a few left the potential's cell as it was.", "The energies of the metals with a U, and of O₂, F₂ and Cl₂, each have a shift that is fitted to measured formation enthalpies.", "A label such as O1 counts that element's sites, in the structure's order.", "The formation energy is relative to hcp Mg, Fe's fitted energy, V's fitted energy and O₂'s fitted energy.", "Our list of phases has no other structure of this formula, so none was compared.", "In our tests on oxides, the gap in r²SCAN with a U missed measured ones by 0.5 eV on average, and was about as often too wide as too narrow.", "r²SCAN+U can choose the wrong magnetic order, or give one to a crystal that really has none.", "With a U, an order of the d orbitals can distort a crystal far more than it really does."], "caution": "Some of these results are doubtful; see the notes after them.", "structure": {"cell": {"a": 5.987, "c": 8.391}, "sites": [["Mg", "4a", 0.2466, 0.2501, 0], ["Fe", "4a", 0.0015, 0.2514, 0.6219], ["V", "4a", 0.2524, 0.4994, 0.3768], ["O", "4a", 0.0195, 0.2477, 0.3835], ["O", "4a", 0.0251, 0.7441, 0.3667], ["O", "4a", 0.247, 0.486, 0.6134], ["O", "4a", 0.2557, 0.5201, 0.1361]], "relaxed_in": "r²SCAN+U (U = 2.5 eV on Fe and 1 eV on V)", "before_relaxation": {"source": "a calculated one from the Open Quantum Materials Database", "space_group": "P4_122", "cell": {"a": 5.992, "c": 8.414}, "sites": [["Mg", "4c", 0.2503, 0.2503, 0.375], ["Fe", "4a", 0, 0.2461, 0], ["V", "4b", 0.5, 0.2475, 0], ["O", "8d", 0.0173, 0.2476, 0.7598], ["O", "8d", 0.2471, 0.4812, 0.9901]]}}, "values": {"formation_energy_eV_per_atom": -2.39, "energy_above_hull_meV_per_atom": 15, "band_gap_eV": 0.91, "gap_is_direct": false, "least_direct_gap_eV": 1.0, "density_g_per_cm3": 4.31, "volume_Å3_per_atom": 10.74, "magnetic_order": "ferrimagnetic", "kind_of_order_is_decided_in_this_method": true, "net_moment_μB_per_formula_unit": 3.0, "dimensions_of_bonding": 3, "is_polar": false, "nearest_neighbours_Å": {"Mg–O": 1.96, "V–O": 1.99, "Fe–O": 2.0}, "neighbours": {"Mg": "4 O (1 at 1.96, 2 at 1.97 and 1 at 1.98 Å) [MgO₄ tetrahedron]", "Fe": "6 O at 2.00 to 2.06 Å [FeO₆ octahedron, angles 83 to 96°]", "V": "6 O at 1.99 to 2.07 Å [VO₆ octahedron, angles 84 to 95°]", "O1 and O2": "1 Mg at 1.96 to 1.97 Å, 2 Fe at 2.00 to 2.06 Å and 1 V at 2.00 to 2.05 Å", "O3 and O4": "1 Mg at 1.97 to 1.98 Å, 2 V at 1.99 to 2.07 Å and 1 Fe at 2.03 to 2.06 Å"}, "shortest_distances_of_other_pairs_Å": {"Fe–V": 2.95, "V–V": 2.97, "Fe–Fe": 2.99, "Mg–Fe": 3.47, "Mg–V": 3.48, "Mg–Mg": 3.64}, "lowest_mixture_of_other_formulas": [{"formula": "MgFe2O4", "space_group": "P4_122", "share_of_atoms": 0.5, "formation_energy_eV_per_atom": -2.111, "structure_is_from": "the Materials Project"}, {"formula": "MgV2O4", "space_group": "I4_1/a", "share_of_atoms": 0.5, "formation_energy_eV_per_atom": -2.7, "structure_is_from": "the Materials Project"}], "energy_above_that_mixture_meV_per_atom": 15}, "notes_on_the_results": {"notes": ["The crystal's structure is within 0.1 Å of space group P4_122.", "The crystal's relaxation began in space group P4_122 with 28 atoms in the primitive cell, and didn't keep that symmetry.", "Through its 4 O, Mg shares corners with 6 Fe and 6 V. Through its 6 O, Fe shares edges with 2 Fe and 4 V, and corners with 6 Mg. Through its 6 O, V shares edges with 4 Fe and 2 V, and corners with 6 Mg.", "Occupations of the d shells' natural orbitals, out of 1 for each spin, with U = 2.5 eV on Fe and 1 eV on V: Fe, majority 1.00 × 3, 0.99 × 2 and minority 0.28, 0.26, 0.10, 0.09, 0.08; V, majority 0.97, 0.92, 0.28, 0.24, 0.16 and minority 0.23, 0.21, 0.10, 0.08 × 2.", "The electrons with a U may settle in several states, and this is the lowest that a search found in this cell. The orbitals with a U have less symmetry than the starting structure, and the atoms were free to follow.", "The band gap is indirect, from a point near k = (0.5, 0.5, 0.29) to X. Both edges of the gap belong to the minority spin. The least direct gap within one spin lies at X. Here k is in the reciprocal axes of the conventional cell."]}, "run_times": {"relaxation_and_ground_state": ["The learned potential PET-OMat, first guess at the structure, which DFT may not use (28 atoms): 11 s on 4 vCPUs (AMD EPYC).", "r²SCAN+U single point, 8 runs (28 atoms): from 19 s (64 k-points, light settings) to 49 s (36 k-points, spin-polarised) on 4 vCPUs, summing to 4.6 min.", "r²SCAN+U single point, 43 runs (spin-polarised): from 17 s (28 atoms, 64 k-points, light settings) to 85 s (28 atoms, 6×6×6 k-mesh) on 16 vCPUs, summing to 27 min.", "r²SCAN+U search for the lowest filling of the orbitals, 3 runs (28 atoms, 8 k-points, spin-polarised, light settings): 28 s to 11 min each on 4 vCPUs (AMD EPYC), summing to 15 min.", "r²SCAN+U relaxation, 8 runs (spin-polarised): from 19 s (28 atoms, 64 k-points, 2 steps) to 2.2 min (28 atoms, 64 k-points, 5 steps) on 16 vCPUs, summing to 6.4 min.", "r²SCAN+U single point with band energies, 3 runs (28 atoms, 150 k-points, spin-polarised): from 34 s (bands at 22 k-points) to 61 s (bands at 85 k-points) on 16 vCPUs (AMD EPYC), summing to 2.1 min.", "Together these used 11 vCPU-hours."]}}